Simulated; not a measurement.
{"formula": "Y6SeO12", "space_group": "R-3", "property": "point defect", "of": {"defect": "interstitial Y"}, "method": {"name": "HSE06 supercell at one k-point, with the atoms held where r²SCAN left them after a search in PBEsol, and corrected for its size", "program": "VASP 6.6.1, with our DFT code for the band gap and the permittivities, and pydefect 0.10.1 for the correction"}, "notes": ["Charges from +3 to +1 were calculated, in a supercell of 76 atoms whose images lie 9.7 Å apart. There, at one mean-value k-point, away from Γ, VASP relaxed eight defect structures with PBEsol, and then, with r²SCAN, the best at each charge that the defect held. A relaxation stops, often at its first step in the second functional, once it is predicted to gain under 4 meV more in the first or 8 meV in the second, and that gain is counted. One that runs out of steps may have up to 50 meV left. The size correction (after Kumagai and Oba) uses a static permittivity of 14.3 to 15.6 by axis.", "Only its likeliest places were calculated, so a lower one may have been missed. Only the nearest neighbours are listed, so longer bonds may be left out.", "The remaining notes are on the crystal's structure and ground state.", "The gap in r²SCAN is typically 20 to 30% too narrow, by our tests."], "caution": "Some of these results are doubtful; see the notes after them.", "structure": {"cell": {"a": 9.664, "c": 9.29}, "sites": [["Y", "18f", 0.045, 0.2554, 0.6456], ["Se", "3a", 0, 0, 0], ["O", "18f", 0.0337, 0.2266, 0.4033], ["O", "18f", 0.0436, 0.1772, 0.8925]], "relaxed_in": "r²SCAN", "starting_structure": "a guess, made by putting other elements into another crystal's structure, and relaxing or resizing it with learned potentials"}, "values": {"host_band_gap_eV": 3.92, "stable_charges": null, "transition_levels": [{"charges": "+3/+1", "above_valence_band_eV": 0.91, "below_conduction_band_eV": 3.01}, {"charges": "+1/0", "above_valence_band_eV": null, "below_conduction_band_eV": null}]}, "ground_state": {"method": "r²SCAN", "program": "our DFT code", "energy_above_hull_meV_per_atom": 8, "magnetic_order": "none"}, "notes_on_the_results": {"notes": ["VASP then ran HSE06 on three of the defect's structures and on the perfect cell, with the atoms held. Those are the states that were stable in r²SCAN or might become so, and the hybrid hasn't tested any other charge. The valence-band top is the perfect cell's highest level, moved by r²SCAN's step from its k-point to the true top, and the gap of 3.9 eV is HSE06's by our DFT code.", "The study in r²SCAN has these doubts. No charge more negative than +1 was calculated. The defect may rearrange again to take more carriers, so which of those are stable isn't known. The hybrid ran only on its structures, so a level beside a charge of 0 isn't settled here either.", "As the Fermi level rises through the gap, the defect's charge seems to go from +3 to +1, then 0. (+3/+1) lies 0.91 eV above the valence-band top and 3.01 eV below the conduction-band bottom. It takes more than one electron at once (negative U), and there the charge +2 lies 0.32 eV higher. (+1/0) isn't settled: at a charge of 0, its electron might trap itself in so polar a crystal, and no distortion that would trap it was calculated. It isn't known whether the defect can turn negative.", "Counting from the valence-band top, the study from r²SCAN's energies, in the same gap, has (+3/+1) at 0.92 eV; (+1/0) not settled. Not all of that study's levels are settled.", "At a charge of +3, it has 6 O at 2.19 to 2.24 Å. At a charge of +1, it has 6 O at 2.21 to 2.37 Å and 1 Se at 2.63 Å.", "HSE06 often makes so wide a gap too narrow, by a few tenths of an eV or, in the widest, by over 2 eV, so levels may lie further from one edge or both than is given, and one just inside the true gap may be missed."], "on_the_method": {"known_error": "This sort of defect wasn't checked systematically, but donors' levels deeper than 0.1 eV were 0.3 eV from measured ones on average, and anion vacancies' 0.5 eV."}}, "run_times": {"this_property": ["Our DFT code, r²SCAN single point (19 atoms, 54 k-points): 7 s on 4 vCPUs (Intel Xeon).", "Our DFT code, HSE06 single point with band energies (19 atoms, 54 k-points, bands at 1 k-point): 68 s on 16 vCPUs (Intel Xeon).", "Our DFT code, r²SCAN single point with band energies (19 atoms, 100 k-points, bands at 4 k-points): 12 s on 4 vCPUs (Intel Xeon).", "Our DFT code, r²SCAN DFPT Γ-point phonons, permittivity and Born charges with their ground state (19 atoms, 81 k-points, further k-points of its own for the field's response): 54 s on 16 vCPUs (AMD EPYC).", "pydefect, finite-size charge corrections, 14 runs: 2 to 5 s each on 4 vCPUs, summing to 42 s.", "Its runs, timed or not, include those on the perfect crystal, and the semilocal search for the defect's structures."]}}